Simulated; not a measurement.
{"formula": "Sr5In3", "space_group": "I4/mcm", "property": "electron–phonon coupling and superconductivity", "method": {"name": "An attempt at harmonic phonons and their coupling to the electrons by linear response in r²SCAN, without spin–orbit coupling, and then at the isotropic Eliashberg equations, with an assumed μ* of 0.13, the conventional value (arXiv:cond-mat/9604124), which we take at the phonons' root mean square energy", "program": "dft", "known_error": "In our tests on 39 superconductors it gave 0.3 to 5.5 times the measured transition temperature, and typically 1.3 times, on 20 its λ was typically 1.5 times the value inferred from experiment, and a few metals that hardly superconduct, or don't, got transitions of up to 12 K."}, "notes": ["The DFT code relaxed the crystal again in r²SCAN, where its volume is the same. Linear response gave its harmonic phonons and their coupling to the electrons, on a mesh that stands for a supercell 12 Å wide. The electrons' smearing of 0.4 eV, with which the phonons were calculated, can hide a weak charge-density wave. For the sums over the Fermi surface, the phonons and their coupling were interpolated onto a much denser mesh."], "caution": "Some of these results are doubtful; see the notes after them.", "values": {"electron_phonon_coupling_lambda": null, "superconducting_temperature_K": null}, "structure": {"cell": {"a": 8.778, "c": 16.511}, "sites": [["Sr", "4c", 0, 0, 0], ["Sr", "16l", 0.1772, 0.6772, 0.1446], ["In", "4a", 0, 0, 0.25], ["In", "8h", 0.3865, 0.8865, 0]], "relaxed_in": "r²SCAN", "starting_structure": "a measured one from the Crystallography Open Database"}, "ground_state": {"method": "r²SCAN", "program": "dft", "energy_above_hull_meV_per_atom": 9, "magnetic_order": "ferromagnetic", "kind_of_order_is_decided_in_this_method": false}, "notes_on_the_results": {"notes": ["No value is given. The ground state has moments, which a run in PBEsol didn't keep, and this calculation is of the crystal without them.", "The run's numbers follow all the same. They may be far off.", "Coupling: λ = 0.29, with 0.68 states per eV per atom at r²SCAN's Fermi level. The density of states is averaged over much less than 0.1 eV, and a mean over that range differs from it. The phonons that couple have a logarithmic mean of 7.1 meV and a root mean square of 8.6 meV, so λ⟨ω²⟩ = 22 meV². That product goes inversely as the mass of the atoms that move, so it weighs light atoms most, and compares the strength of scattering only between crystals of like masses. The highest phonon is 18.3 meV.", "Phonons under 7.8 meV give half of λ. By wavevector, the 48% of the zone that couples most strongly gives half. The three lowest of the 48 branches give 17%. By the atoms that move, Sr gives 0.17 and In gives 0.12.", "Transition: the isotropic Eliashberg equations give none down to 0.1 K with an assumed repulsion of μ* = 0.13, or even 0.10.", "The coupling makes the electrons 1 + λ = 1.29 times as heavy, and with that their heat capacity over the temperature is γ = 16.65 mJ/(mol K²) per formula unit. The bands alone give a plasma energy of E = 2.1 eV and a Fermi speed of v = 0.31 × 10⁶ m/s, in the mean over directions. With no isotropic transition, no gap, penetration depth or coherence length is given.", "With an eighth of the points on the mesh for the Fermi surface, λ comes out 1% lower. The full mesh's density of states is within 3% of the converged one. The phonons' own mesh wasn't refined. At q = (0.5, 0, 0.5) in the reciprocal axes of the cell that is given, where a distortion would double the primitive cell, the phonons are merely interpolated, so an instability there could be missed.", "The remaining notes are on the crystal's structure and ground state.", "The magnetic order is undecided, since a rougher run with opposed spins, which are slight within the atomic spheres, ended near or below parallel spins and wasn't followed up. DFT often gives a metal weak moments that the real one lacks, so this one's may not be real."]}, "run_times": {"this_property": ["r²SCAN single point (16 atoms, 16 k-points): 10 s on 4 vCPUs (AMD EPYC).", "r²SCAN relaxation, 2 runs (16 atoms): 9 s (75 k-points, 4 steps) and 11 s (147 k-points, 2 steps) on 16 vCPUs (AMD EPYC).", "r²SCAN DFPT electron–phonon coupling with its ground state, Boltzmann resistivity and Eliashberg equations (16 atoms, 108 k-points, 4-point q-mesh, 2,048-point fine k- and q-mesh): 64 min on 60 vCPUs (Intel Xeon).", "Together these used 64 vCPU-hours."]}}